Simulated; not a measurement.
{"formula": "Sr2CaSnO", "space_group": "P4/mmm", "property": "electric field gradients and quadrupole couplings", "method": {"name": "r²SCAN+rVV10", "program": "dft", "known_error": "These runs use's own PAW data, which differ from the ground state's."}, "notes": ["The gradients are for atoms at rest. Vzz is the tensor's principal value of largest size. A coupling is the size of eQVzz/h, for the isotope's tabulated quadrupole moment Q (Stone, IAEA, INDC(NDS)-0833, 2021).", "Spin–orbit coupling is left out, which can move the gradients at and beside Sn. In our tests it moved some heavy elements' by next to nothing, and Bi's in Bi₂Se₃ by over half."], "caution": "Some of these results are doubtful; see the notes after them.", "structure": {"cell": {"a": 5.086, "c": 4.895}, "sites": [["Sr", "2e", 0, 0.5, 0.5], ["Ca", "1a", 0, 0, 0], ["Sn", "1c", 0.5, 0.5, 0], ["O", "1b", 0, 0, 0.5]], "relaxed_in": "r²SCAN+rVV10", "starting_structure": "a calculated one from the Alexandria database"}, "values": {"sites": {"Sr": {"Vzz_1e21_V_per_m2": -5.89, "asymmetry": 0.0, "isotope": "87Sr", "quadrupole_coupling_size_MHz": 43.4, "highest_NQR_line_MHz": 7.24}, "Ca": {"Vzz_1e21_V_per_m2": -3.73, "asymmetry": 0.0, "isotope": "43Ca", "quadrupole_coupling_size_MHz": 3.68, "highest_NQR_line_MHz": 0.789}, "Sn": {"Vzz_1e21_V_per_m2": -6.77, "asymmetry": 0.0}, "O": {"Vzz_1e21_V_per_m2": 1.69, "asymmetry": 0.0, "Vzz_axis": "along c (towards a neighbouring Ca)", "isotope": "17O", "quadrupole_coupling_size_MHz": 1.05, "highest_NQR_line_MHz": 0.314}}}, "ground_state": {"method": "r²SCAN+rVV10", "program": "dft", "energy_above_hull_meV_per_atom": 23, "magnetic_order": "none"}, "notes_on_the_results": {"notes": ["By Löwdin's projections in the DFT code, O's p orbital along the axis of Vzz holds 1.66 electrons, and the two across it 1.68 each on average. These counts move charge from anions to cations, so they compare only between sites with like neighbours, and to about 0.03 electron. In our tests an imbalance of under 0.2 electron followed the gradient poorly.", "At Sr, Ca and Sn, a coarser mesh of k-points may change the gradient by up to a quarter, or by 0.04 × 10²¹ V/m² where it is small.", "The remaining notes are on the crystal's structure and ground state.", "The ground state's bands, in r²SCAN+rVV10, touch or overlap only slightly, and that functional can close a real gap."]}, "run_times": {"this_property": ["r²SCAN+rVV10 single point with electric field gradients (5 atoms, 3,168 k-points): 31 s on 4 vCPUs (Intel Xeon).", "r²SCAN+rVV10 single point with electric field gradients on a coarser k-mesh as a check (5 atoms, 1,458 k-points): 17 s on 4 vCPUs (Intel Xeon).", "r²SCAN+rVV10 single point (5 atoms, 288 k-points): 11 s on 4 vCPUs (AMD EPYC).", "Together these used 3.9 vCPU-minutes."]}}